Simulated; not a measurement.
{"formula": "Ag2GeTeS2", "space_group": "Imm2", "property": "point defect", "of": {"defect": "S on Ge's site"}, "method": {"name": "HSE06 supercell at one k-point, with the atoms held where r²SCAN+rVV10 left them after a search in PBEsol, and corrected for its size", "program": "VASP 6.6.1, with our DFT code for the band gap and the permittivities, our DFT code for the step to the valence-band top, and pydefect 0.10.1 for the correction", "known_error": "This sort of defect wasn't checked systematically, but donors' levels deeper than 0.1 eV were 0.3 eV from measured ones on average, and anion vacancies' 0.5 eV. Any check of this hybrid's levels against measurement, here or in the notes, used r²SCAN's step from the supercell's highest filled level to the valence-band top. None was repeated with the hybrid's own step, which is used here. That step is calculated in our DFT code, and is taken to be the same in VASP."}, "notes": ["Only the nearest neighbours are listed, so longer bonds may be left out.", "The remaining notes are on the crystal's structure and ground state.", "r²SCAN+rVV10 puts Cu's and Ag's filled d levels too high, so such a compound's gap is typically 0.6 to 1.1 eV too narrow, and can close."], "caution": "Some of these results are doubtful; see the notes after them.", "structure": {"cell": {"a": 4.113, "b": 11.938, "c": 6.065}, "sites": [["Ag", "4d", 0, 0.3204, 0], ["Ge", "2a", 0, 0, 0.0779], ["Te", "2b", 0, 0.5, 0.3006], ["S", "4d", 0, 0.1577, 0.2643]], "relaxed_in": "r²SCAN+rVV10", "starting_structure": "a calculated one, made by putting other elements into a structure from the Materials Project or the Crystallography Open Database and relaxing it with the learned potential PET-OMat"}, "values": {"host_band_gap_eV": 0.98, "stable_charges": [0, -1], "transition_levels": [{"charges": "0/-1", "above_valence_band_eV": 0.7, "below_conduction_band_eV": 0.29}]}, "ground_state": {"method": "r²SCAN+rVV10", "program": "our DFT code", "energy_above_hull_meV_per_atom": 37, "magnetic_order": "none"}, "notes_on_the_results": {"notes": ["Charges from +2 to −2 were calculated, in a supercell of 48 atoms whose images lie 10.2 Å apart. There, at one mean-value k-point, away from Γ, VASP relaxed 19 defect structures with PBEsol, and then, with r²SCAN+rVV10, the best at each charge that the defect held. A relaxation stops, often at its first step in the second functional, once it is predicted to gain under 4 meV more in the first or 8 meV in the second, and that gain is counted. One that runs out of steps may have up to 50 meV left. The size correction (after Kumagai and Oba) uses a static permittivity of 9.9 to 12.3 by axis, from our DFT code's perturbation theory with r²SCAN. That functional gives this crystal a direct gap of only 0.42 eV, so the permittivity is a rough one, from a coarse k-mesh that avoids the points of high symmetry.", "VASP then ran HSE06 on five of the defect's structures and on the perfect cell, with the atoms held. Those are the states that were stable in r²SCAN or might become so, and the hybrid hasn't tested any other charge. The valence-band top is the perfect cell's highest level, moved by HSE06's own step from its k-point to the true top, and the gap of 1.0 eV is HSE06's by our DFT code. These values leave out spin–orbit coupling, which hardly changes the ground state's gap. The step from the perfect cell's highest filled level to the valence-band top is 0.41 eV, by two HSE06 runs in our DFT code on r²SCAN+rVV10's structures: the perfect supercell at its one k-point, and the crystal's own cell on a k-mesh. Having only one k-point shifts that level, usually downwards through the exact exchange, and counting the step from it cancels that error.", "As the Fermi level rises through the gap, the defect's charge goes from 0 to −1. (0/−1) lies 0.70 eV above the valence-band top and 0.29 eV below the conduction-band bottom. No positive state was found to be stable in the gap (though the crossing (+1/0) lies only 0.03 eV inside the valence band).", "Counting from the valence-band top, the study from r²SCAN+rVV10's energies, in the same gap, has (+1/0) at 0.04 eV; (0/−1) at 0.83 eV.", "At a charge of 0, it has 2 S at 2.04 Å, where Ge had 2 S at 2.20 Å and 2 Te at 2.66 Å (of which 2 Te are now 3.08 Å away), and lies 0.3 Å off the site. At a charge of −1, with one unpaired electron and 59% of the atoms' spin on one S and two Te, it has 2 S at 2.06 Å, where Ge had 2 S at 2.20 Å and 2 Te at 2.66 Å (of which 2 Te are now 3.20 Å away), and lies 0.5 Å off the site."]}, "run_times": {"this_property": ["Our DFT code, r²SCAN single point, 2 runs (6 atoms): 9 s (64 k-points) and 15 s (240 k-points) on 4 vCPUs (AMD EPYC).", "Our DFT code, r²SCAN single point with band energies, 2 runs (6 atoms, 144 k-points): 9 s (bands at 4 k-points) and 29 s (bands at 162 k-points) on 4 vCPUs (AMD EPYC).", "Our DFT code, HSE06 single point with band energies (6 atoms, 135 k-points, bands at 1 k-point): 70 s on 16 vCPUs (AMD EPYC).", "Our DFT code, HSE06 single point (6 atoms, 135 k-points): 60 s on 16 vCPUs (AMD EPYC).", "Our DFT code, r²SCAN single point with band energies (6 atoms, 135 k-points, bands at 4 k-points): 11 s on 4 vCPUs (Intel Xeon 6975P-C).", "Our DFT code, r²SCAN DFPT permittivity and Born charges with their ground state (6 atoms, 48 k-points): 1.7 min on 4 vCPUs (AMD EPYC).", "Our DFT code, r²SCAN DFPT Γ-point phonons with their ground state (6 atoms, 48 k-points): 5.9 min on 4 vCPUs (AMD EPYC 9R45).", "pydefect, finite-size charge corrections, 21 runs: 2 to 3 s each on 4 vCPUs, summing to 47 s.", "Our DFT code, HSE06 single point of the perfect supercell for the step to the valence-band top (48 atoms, 1 k-point): 13 s on 16 vCPUs (Intel Xeon).", "Our DFT code, HSE06 single point with band edges for the step to the valence-band top (6 atoms, 175 k-points): 13 s on 16 vCPUs (Intel Xeon).", "Its runs, timed or not, include those on the perfect crystal, and the semilocal search for the defect's structures."]}}